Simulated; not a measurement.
{"formula": "Mg2InGa3", "space_group": "C2/c", "property": "electric field gradients and quadrupole couplings", "method": {"name": "r²SCAN", "program": "dft", "known_error": "In our tests on 74 crystals, 83 quadrupole couplings of various elements lay typically 10% from the measured ones, and within 25% four times in five, though small ones can be far off."}, "notes": ["The gradients are for atoms at rest. Vzz is the tensor's principal value of largest size. A coupling is the size of eQVzz/h, for the isotope's tabulated quadrupole moment Q (Stone, IAEA, INDC(NDS)-0833, 2021). A site's number counts its element's sites in the structure's order.", "Spin–orbit coupling is left out, which can move the gradients at and beside In. In our tests it moved some heavy elements' by next to nothing, and Bi's in Bi₂Se₃ by over half."], "caution": "Some of these results are doubtful; see the notes after them.", "values": {"sites": {"Mg": {"Vzz_1e21_V_per_m2": 0.26, "asymmetry": 0.66, "isotope": "25Mg", "quadrupole_coupling_size_MHz": 1.23, "highest_NQR_line_MHz": 0.344}, "In": {"Vzz_1e21_V_per_m2": -2.16, "asymmetry": 0.37, "isotope": "115In", "quadrupole_coupling_size_MHz": 40.3, "highest_NQR_line_MHz": 6.65}, "Ga1": {"Vzz_1e21_V_per_m2": 0.84, "asymmetry": 0.81, "Vzz_axis": "at 67° to its shortest bond (to Ga)", "isotope": "69Ga", "quadrupole_coupling_size_MHz": 3.49, "highest_NQR_line_MHz": 1.92}, "Ga2": {"Vzz_1e21_V_per_m2": 2.69, "asymmetry": 0.61, "Vzz_axis": "at 90° to its shortest bond (to Ga)", "isotope": "69Ga", "quadrupole_coupling_size_MHz": 11.1, "highest_NQR_line_MHz": 5.9}}}, "structure": {"cell": {"a": 5.906, "b": 9.109, "c": 9.138, "beta": 104.48}, "sites": [["Mg", "8f", 0.15, 0.1323, 0.1017], ["In", "4e", 0, 0.8643, 0.25], ["Ga", "4e", 0, 0.4008, 0.25], ["Ga", "8f", 0.1482, 0.3802, 0.5624]], "relaxed_in": "r²SCAN", "starting_structure": "a calculated one from the Alexandria database"}, "ground_state": {"method": "r²SCAN", "program": "dft", "energy_above_hull_meV_per_atom": 109, "magnetic_order": "none"}, "notes_on_the_results": {"notes": ["At Ga1, a coarser mesh of k-points changes the gradient by 18%.", "By Löwdin's projections, Ga1's p orbital along the axis of Vzz holds 0.72 electrons, and the two across it 0.75 each on average; Ga2's p orbital along the axis of Vzz holds 0.67 electrons, and the two across it 0.81 each on average. These counts move charge from anions to cations, so they compare only between sites with like neighbours, and to about 0.03 electron. In our tests an imbalance of under 0.2 electron followed the gradient poorly.", "At Mg and In, a coarser mesh of k-points may change the gradient by up to a quarter, or by 0.04 × 10²¹ V/m² where it is small.", "Where the asymmetry is near 1, Vzz's sign and axis say little."]}, "run_times": {"this_property": ["r²SCAN single point with electric field gradients, 2 runs (12 atoms): 21 s (384 k-points) and 59 s (864 k-points) on 16 vCPUs (Intel Xeon).", "r²SCAN single point (12 atoms, 384 k-points): 26 s on 16 vCPUs (Intel Xeon).", "Together these used 28 vCPU-minutes."]}}